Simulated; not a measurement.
{"formula": "Na3CuF7", "space_group": "Cm", "property": "refractive index and optical absorption", "method": {"name": "r²SCAN by independent particles, moved to HSE06's gap, without excitons, local fields, phonons or spin–orbit coupling", "program": "dft", "known_error": "We have no test on magnets, and in our tests on 54 other crystals with direct gaps over 1.2 eV, it missed the refractive index measured below the gap by 3% on average."}, "notes": ["HSE06 can hold up moments and open a false gap in a compound of more than divalent copper that is really a metal.", "The onsets share the error of HSE06's gap. In our tests on 44 magnetic insulators of 3d metals, HSE06 missed the measured gap, mostly an edge of absorption, by 0.7 eV on average, and was usually too wide.", "The remaining notes are on the crystal's structure and ground state.", "r²SCAN can choose the wrong magnetic order, or give one to a crystal that really has none."], "caution": "Some of these results are doubtful; see the notes after them.", "structure": {"cell": {"a": 7.11, "b": 7.878, "c": 5.564, "beta": 117.31}, "sites": [["Na", "2a", 0, 0, 0], ["Na", "4b", 0.0006, 0.2872, 0.5286], ["Cu", "2a", 0.5021, 0, 0.0319], ["F", "2a", 0.3441, 0, 0.2273], ["F", "2a", 0.6573, 0, 0.8337], ["F", "2a", 0.9961, 0, 0.5604], ["F", "4b", 0.1717, 0.3275, 0.2646], ["F", "4b", 0.3314, 0.173, 0.7999]], "relaxed_in": "r²SCAN", "starting_structure": "a calculated one from the Alexandria database"}, "values": {"refractive_index_at_long_wavelengths": 1.79, "electronic_permittivity": 3.21, "refractive_index_at_589_nm": 2.37, "refractive_index_at_589_nm_by_polarisation": {"at 13° from c": 1.5, "along b": 2.32, "at 40° from a": 3.05}, "birefringence_at_long_wavelengths": 0.606, "birefringence_at_589_nm": 1.549, "abbe_number": null, "onset_of_direct_absorption_at_1_per_μm_eV": 1.74, "onset_above_band_gap_eV": 0.01, "onset_of_direct_absorption_at_10_per_μm_eV": 2.29, "direct_absorption_at_589_nm_per_μm": 2.2, "efficiency_of_an_ideal_solar_cell_0.5_μm_thick_by_direct_absorption_percent": 24.7}, "ground_state": {"method": "r²SCAN", "program": "dft", "energy_above_hull_meV_per_atom": 73, "magnetic_order": "antiferromagnetic"}, "notes_on_the_results": {"notes": ["Every transition is moved up by 1.37 eV, which makes the least direct gap 1.73 eV, as in HSE06. That is also its band gap.", "The transition across r²SCAN's least direct gap is forbidden or nearly so: its Kane energy 2|p|²/m is under 0.01 eV. No transition at that point up to 3.0 eV higher has a mean Kane energy of 1 eV.", "Some polarisation reaches 1 per μm at 1.73 eV, and at 3.70 eV all of them do, a spread of 1.96 eV. The first polarisation lies along b and the last at 22° from a, 90° apart. In between, the strongest absorption falls back to 0.11 per μm, at 1.97 eV.", "Up to 9 eV, the mean ε₂, smoothed by 0.1 eV, has 6 peaks, of which the lowest in energy and the most prominent are 0.81 at 1.8 eV, 9.8 at 2.5 eV, 2.5 at 4.5 eV and 3.9 at 6.3 eV.", "Light of 589 nm lies above the direct gap, so the index there is the real part of a complex one, which we haven't tested and which can change fast with the wavelength. The mean index doesn't rise from 656 nm to 486, where it is 1.89 and 1.66, so it has no Abbe number.", "Sunlight (AM1.5G) offers 21.7 mA/cm² above the band gap of 1.73 eV, of which a film 500 nm thick on a mirror, with no reflection at its front, absorbs 18.8. With only the radiative loss of a perfect absorber with that gap, a film's efficiency would be 24.7%. That is as uncertain as the absorption near the edge.", "The shift exceeds the gap that it corrects, so the strength of the absorption near the edge is uncertain. Where that absorption is strong, the index is uncertain too, even at long wavelengths. In a magnet one shift for all transitions is crude, and those within an ion's own shell, which colour many such crystals, are missing.", "The remaining notes are on the crystal's structure and ground state.", "Without a U, the gap in r²SCAN of a compound with moments on an open d shell can be several times too narrow."]}, "run_times": {"this_property": ["HSE06 single point with band energies (22 atoms, 24 k-points, bands at 5 k-points, spin-polarised): 1.7 min on 16 vCPUs (Intel Xeon).", "r²SCAN single point with independent-particle optics (22 atoms, 144 k-points, 157 bands, k·p interpolation between the k-points, spin-polarised): 1.7 min on 16 vCPUs (Intel Xeon).", "r²SCAN single point with independent-particle optics (22 atoms, 144 k-points, 1 k-point for the optics, 26 empty bands, spin-polarised): 2.2 min on 16 vCPUs (Intel Xeon).", "Together these used 90 vCPU-minutes."]}}